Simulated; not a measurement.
{"formula": "Pb(O2)Br2", "space_group": "C2/m", "property": "effective masses", "method": {"name": "r²SCAN+rVV10 without spin–orbit coupling or phonons, as the bare bands' conductivity masses, averaged over each edge's carriers at 300 K", "program": "The DFT code and BoltzTraP2 26.3.1"}, "notes": ["The layers lie in the ab plane.", "A carrier's mass is the harmonic mean over directions.", "The distance to the next band is the least at one k-point, among the states within 0.1 eV of the edge.", "Spin–orbit coupling on its heavy atoms can change the masses markedly.", "The moments are held in their order, which a real crystal may have lost at 300 K. Another order, even of nearly the same energy, can halve or double a heavy mass.", "The remaining notes are on the crystal's structure and ground state.", "Where the moments lie on non-metals, the gap in r²SCAN+rVV10 can be far narrower than a hybrid functional's.", "With spin–orbit coupling a gap in r²SCAN+rVV10 is usually too narrow, so it needn't be nearer the real one than the gap without.", "r²SCAN+rVV10 can choose the wrong magnetic order, or give one to a crystal that really has none."], "caution": "Some of these results are doubtful; see the notes after them.", "values": {"electron_mass_mₑ": 22, "electron_masses_by_direction_mₑ": {"at 3° from [10−1]": 16, "along b": 19, "at 6° from [101]": 44}, "electron_mass_within_layers_mₑ": 20, "electron_density_of_states_mass_mₑ": 12, "effective_density_of_conduction_states_at_300_K_per_cm3": 9.9e+20, "distance_to_the_next_conduction_band_of_its_spin_eV": 0.0, "hole_mass_mₑ": 3.4, "hole_masses_by_direction_mₑ": {"along a": 2.0, "along b": 2.8, "normal to the ab plane": 27}, "hole_mass_within_layers_mₑ": 2.3, "hole_density_of_states_mass_mₑ": 9.0, "effective_density_of_valence_states_at_300_K_per_cm3": 6.7e+20, "distance_to_the_next_valence_band_of_its_spin_eV": 0.0}, "structure": {"cell": {"a": 7.546, "b": 4.414, "c": 8.784, "beta": 98.39}, "sites": [["Pb", "2a", 0, 0, 0], ["Br", "4i", 0.3677, 0, 0.1934], ["O", "4i", 0.075, 0, 0.4838]], "relaxed_in": "r²SCAN+rVV10", "starting_structure": "a calculated one from the Alexandria database"}, "ground_state": {"method": "r²SCAN+rVV10", "program": "dft", "energy_above_hull_meV_per_atom": 37, "magnetic_order": "antiferromagnetic"}, "notes_on_the_results": {"notes": ["The magnetic cell is twice as large as the crystal's primitive cell. That folds the bands, so the next band can be the same one, brought from another wavevector."], "on_the_method": {"known_error": "We have no test on magnets or on bands as narrow as its electrons' and holes', whose masses depend strongly on the functional, and whose real carriers often hop as small polarons."}}, "run_times": {"this_property": ["r²SCAN+rVV10 single point with band energies, 6 runs (10 atoms, 144 k-points, spin-polarised): from 11 s (bands at 58 k-points) to 25 s (bands at 320 k-points) on 16 vCPUs (Intel Xeon), summing to 1.9 min.", "BoltzTraP2, band interpolation and Boltzmann transport (10 atoms, 14 bands, 582 irreducible k-points): 8 s on 4 vCPUs (Intel Xeon).", "Together these used 30 vCPU-minutes."]}}